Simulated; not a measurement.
{"property": "local vibrational modes of a defect", "host": "germanium", "formula": "Ge", "defect": "N on a site of Ge paired with an interstitial O", "symbol": "N_Ge–O_i", "charge": "-1", "space_group_of_the_host": "Fd-3m", "series": ["Local modes of an interstitial O paired with another defect, in germanium", "Local modes of N_Ge–O_i in germanium, by charge", "Local modes of N_Ge–O_i(-1) across hosts"], "method": "Every value is calculated by DFT, and not measured, in the plane-wave PAW program VASP 6.6.1, and is in the meta-GGA r²SCAN unless it's under another method's name. The cell has 64 sites, on the measured lattice (at 298 K, doi:10.1107/S0021889875010965), with a shifted 2×2×2 k-mesh, a cutoff of 500 eV and the PAW files Ge_d, N_GW_new and O_GW_new. Its charge has a uniform background, and its forces no correction for that. Each run began with a rough one in PBEsol, from neutral atoms, whose mismatch in charge can set off a BRMIX warning there. The form and spin that it starts from were the lowest at this charge in HSE06, in a search of many sites, shapes and spins in our DFT code, on an earlier build, in which this charge is stable for some Fermi levels. That leaves out states whose carrier spreads into the host's bands. Such a search misses a lower form in about 4% of cases. r²SCAN relaxed that start, and moved each light atom (O#1 and N#2) by ±0.02 Å along three axes. The other force constants began as the perfect supercell's in r²SCAN, with guessed springs for new bonds. Those that a local mode needs were then calculated, by further moves along it, until at least 95% of it lay along calculated moves. That analysis is by our own code. To compare methods, r²SCAN, the screened hybrid HSE06 and the GGAs PBEsol and RPBE were each set to relax the defect in a cell of 64 sites with one k-point, and to move it there along the highest of those modes, up to three (only the highest of a degenerate set), allowing for a small change in their shape. All keep that one lattice. Each method's own would change its values. There is no dispersion term, spin–orbit coupling, temperature or zero-point expansion of the lattice.", "lab_check": "For modes of heavier atoms, r²SCAN passed a check against 45 measured lines in semiconductors, with none in an oxide. It found no mode for one. Its harmonic values of the rest were 2.0% off on average and 9% at worst, and its changes between defects in one host were 8% off, with the right sign in 269 of the 270 that were over 3%. HSE06 was about 2% off, and PBEsol and RPBE 3 to 4% too low. Over both H and heavier atoms, 45 isotope shifts were 4.6% off. Most of the measured lines were read in abstracts, reviews and tables, and no mode in a gap of the host's bands was among them.", "known_error": "No larger cell was tried in this host. In silicon, a cell of this size with this k-mesh mostly gave wavenumbers up to 3% lower than one of 216 sites, and another structure for H beside Pt or Ag. Harder PAW files at 950 eV changed 115 defects' modes by 0.5% on average and 7% at most. Moving every atom changed three defects' by at most 0.2%. A mode near a band's edge can count as local in one cell and not in another, and one can be missed if it's weakly localised, above all in a gap, or if it lies mostly on a displaced neighbour. Under 1,000 cm⁻¹ HSE06's values, which come from its forces, are now and then rough. ", "definitions": "A local mode here lies outside the perfect crystal's phonon bands (over 1% above their top, or in a gap and 2.5% clear of them), and has at least 30% of its kinetic energy on the light atoms and their neighbours. The defect's other atoms may have modes of their own, which are given apart, and only where they were calculated and lie over 2% above the bands. The point group is that of the atoms within about 3 Å of the defect, to 0.05 Å. Modes that it makes degenerate are given as one, at their mean, since the cell's shape and its k-points can split them, and can lower the point group too. Wavenumbers are harmonic unless they're called anharmonic, and are for each element's commonest isotope. Whether a mode shows in infrared absorption or Raman scattering isn't calculated. A light atom's force constants and own wavenumbers are with every other atom held, along its three principal axes, and aren't lines of a spectrum. Its quartiles are those of the wavenumbers among which its kinetic energy along that axis is shared once all atoms move. Inside the host's bands these are rough, since they rest mostly on the perfect crystal's force constants, and are no sharp lines. A small v is a vacancy.", "notes": ["PBEsol has no values, as by our test it relaxed to another structure, or put the unpaired electrons elsewhere.", "RPBE has no values, as by our test it relaxed to another structure, or put the unpaired electrons elsewhere."], "structure_in_r²SCAN": {"shape": "One O lies between the sites, with 2 Ge at 1.76 to 1.80 Å. One N lies 0.94 Å from a 4-fold site of Ge, with 3 Ge at 1.90 to 1.96 Å. Those two atoms are 2.75 Å apart. Of the host's other atoms, these have drawn apart: Ge–Ge from 2.45 to 3.32 Å.", "point_group": "C1", "atoms_Å": {"O#1": "0.000 0.000 0.000", "N#2": "1.492 2.253 0.517", "Ge#3": "0.742 0.755 1.406", "Ge#4": "-1.127 -1.370 -0.324", "Ge#5": "3.033 3.043 1.323", "Ge#6": "0.590 2.896 -1.095"}, "largest_force_left_eV/Å": 0.01}, "electrons_in_r²SCAN": {"net_spin_μB": 0, "least_gap_within_one_spin_at_the_k_point_eV": 0.53, "energies_of_other_net_spins_above_it_unrelaxed_with_64_sites_and_one_k_point_eV": {"2 μB": 0.74}}, "top_of_the_host's_phonon_bands_in_r²SCAN": "297 cm⁻¹, from the force constants of a perfect cell of 216 sites.", "local_modes": [{"r²SCAN_wavenumber_cm⁻¹": 832, "degeneracy": 1, "lies": "180% above the host's phonon bands", "motion": "O#1 moves to and fro between Ge#3 and Ge#4, lengthening one distance as it shortens the other: an asymmetric stretch.", "shares_of_its_kinetic_energy": {"O#1": 0.9, "Ge#3": 0.05, "Ge#4": 0.03, "N#2": 0.02}, "moves_for_a_longest_of_1": {"O#1": "-0.54 -0.61 -0.58", "N#2": "0.12 0.12 0.02", "Ge#3": "0.04 0.04 0.10", "Ge#4": "0.05 0.06 0.02"}, "changes_of_bonds_with_those_moves": {"O#1–Ge#3": 1.06, "O#1–Ge#4": -0.99, "N#2–Ge#3": 0.13, "N#2–Ge#5": -0.17}, "direction_of_O#1's_move": "3° from a ⟨111⟩ direction", "isotopes_in_r²SCAN": [{"change": "¹⁸O in place of ¹⁶O at O#1", "wavenumber_cm⁻¹": 790, "shift_cm⁻¹": -42.3}, {"change": "¹⁵N in place of ¹⁴N at N#2", "wavenumber_cm⁻¹": 832, "shift_cm⁻¹": -0.6}], "by_method_with_64_sites_and_one_k_point_cm⁻¹": {"r²SCAN": 843, "HSE06": 863}, "methods'_range_as_%_of_their_mean": 2.4}, {"r²SCAN_wavenumber_cm⁻¹": 663, "degeneracy": 1, "lies": "123% above the host's phonon bands", "shares_of_its_kinetic_energy": {"N#2": 0.9, "Ge#3": 0.04, "Ge#5": 0.04, "O#1": 0.03}, "moves_for_a_longest_of_1": {"O#1": "-0.05 -0.03 -0.14", "N#2": "-0.74 -0.66 -0.10", "Ge#3": "0.05 0.07 0.00", "Ge#5": "0.07 0.04 0.03"}, "changes_of_bonds_with_those_moves": {"O#1–Ge#3": 0.2, "N#2–Ge#3": -0.84, "N#2–Ge#5": 1.0, "N#2–Ge#6": -0.22}, "direction_of_N#2's_move": "7° from a ⟨110⟩ direction", "isotopes_in_r²SCAN": [{"change": "¹⁸O in place of ¹⁶O at O#1", "wavenumber_cm⁻¹": 662, "shift_cm⁻¹": -1.1}, {"change": "¹⁵N in place of ¹⁴N at N#2", "wavenumber_cm⁻¹": 643, "shift_cm⁻¹": -20.2}], "by_method_with_64_sites_and_one_k_point_cm⁻¹": {"r²SCAN": 660, "HSE06": 675}, "methods'_range_as_%_of_their_mean": 2.2}, {"r²SCAN_wavenumber_cm⁻¹": 581, "degeneracy": 1, "lies": "96% above the host's phonon bands", "shares_of_its_kinetic_energy": {"N#2": 0.91, "Ge#3": 0.04, "Ge#6": 0.03}, "moves_for_a_longest_of_1": {"O#1": "-0.02 -0.04 0.03", "N#2": "0.28 -0.45 0.85", "Ge#3": "0.02 0.07 -0.07", "Ge#5": "-0.04 0.00 -0.04", "Ge#6": "-0.03 0.03 -0.06"}, "changes_of_bonds_with_those_moves": {"N#2–Ge#3": -0.73, "N#2–Ge#5": -0.45, "N#2–Ge#6": 1.05}, "direction_of_N#2's_move": "24° from a ⟨110⟩ direction", "isotopes_in_r²SCAN": [{"change": "¹⁵N in place of ¹⁴N at N#2", "wavenumber_cm⁻¹": 564, "shift_cm⁻¹": -17.7}], "by_method_with_64_sites_and_one_k_point_cm⁻¹": {"r²SCAN": 582, "HSE06": 598}, "methods'_range_as_%_of_their_mean": 2.6}, {"r²SCAN_wavenumber_cm⁻¹": 431, "degeneracy": 1, "lies": "45% above the host's phonon bands", "shares_of_its_kinetic_energy": {"O#1": 0.56, "Ge#3": 0.21, "Ge#4": 0.2}, "moves_for_a_longest_of_1": {"O#1": "0.34 0.53 -0.78", "N#2": "0.15 0.02 0.06", "Ge#3": "0.10 0.09 0.25", "Ge#4": "-0.18 -0.22 -0.02"}, "changes_of_bonds_with_those_moves": {"O#1–Ge#3": 0.53, "O#1–Ge#4": 0.75, "N#2–Ge#5": -0.2, "N#2–Ge#6": 0.14}, "direction_of_O#1's_move": "18° from a ⟨111⟩ direction", "isotopes_in_r²SCAN": [{"change": "¹⁸O in place of ¹⁶O at O#1", "wavenumber_cm⁻¹": 418, "shift_cm⁻¹": -13.5}]}], "light_atoms_in_r²SCAN": [{"atom": "O#1", "neighbours_Å": {"Ge#3": 1.76, "Ge#4": 1.804}, "angle_between_them_°": 137, "principal_axes": [{"axis": "-0.55 -0.61 -0.58", "force_constant_eV/Å²": 37.0, "own_wavenumber_cm⁻¹": 793, "quartiles_cm⁻¹": [830, 830, 830]}, {"axis": "-0.29 -0.51 0.81", "force_constant_eV/Å²": 7.2, "own_wavenumber_cm⁻¹": 350, "quartiles_cm⁻¹": [190, 430, 430]}, {"axis": "-0.79 0.61 0.10", "force_constant_eV/Å²": 1.03, "own_wavenumber_cm⁻¹": 132, "quartiles_cm⁻¹": [80, 130, 140]}]}, {"atom": "N#2", "neighbours_Å": {"Ge#3": 1.897, "Ge#5": 1.909, "Ge#6": 1.956}, "principal_axes": [{"axis": "0.74 0.66 0.11", "force_constant_eV/Å²": 21.3, "own_wavenumber_cm⁻¹": 643, "quartiles_cm⁻¹": [660, 660, 660]}, {"axis": "-0.28 0.45 -0.85", "force_constant_eV/Å²": 15.9, "own_wavenumber_cm⁻¹": 556, "quartiles_cm⁻¹": [580, 580, 580]}, {"axis": "0.61 -0.60 -0.52", "force_constant_eV/Å²": 2.11, "own_wavenumber_cm⁻¹": 202, "quartiles_cm⁻¹": [190, 190, 220]}]}], "bonds_by_method_with_64_sites_and_one_k_point_Å": {"mean from O#1 to Ge#3 and Ge#4": {"r²SCAN": 1.778, "HSE06": 1.766}, "mean from N#2 to Ge#3, Ge#5 and Ge#6": {"r²SCAN": 1.92, "HSE06": 1.911}}, "host_crystal": {"primitive_cell_Å": ["0.0000 2.8289 -2.8289", "-2.8285 -2.8288 0.0000", "0.0000 2.8289 2.8289"], "supercell_matrices": {"64 sites": [[2, 4, 2], [2, 0, 2], [2, 0, -2]]}}, "run_times": ["r²SCAN relaxation, force constants and local modes, in VASP, in the small cell, on a 2×2×2 k-mesh (65 atoms): 7,906 s on 32 vCPUs (Intel Xeon).", "r²SCAN relaxation and displacements, in VASP, in the small cell (65 atoms): 2,983 s on 16 vCPUs (AMD EPYC).", "HSE06 relaxation and displacements, in VASP, in the small cell (65 atoms): 6,497 s on 32 vCPUs (AMD EPYC).", "PBEsol relaxation and displacements, in VASP, in the small cell (65 atoms): 2,295 s on 16 vCPUs (Intel Xeon).", "RPBE relaxation and displacements, in VASP, in the small cell (65 atoms): 2,870 s on 16 vCPUs (Intel Xeon).", "r²SCAN single point at another spin, in VASP, in the small cell (65 atoms): 172 s on 32 vCPUs (AMD EPYC)."]}